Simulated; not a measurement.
{"formula": "Ba6Sb2AsBr3", "space_group": "C2/m", "property": "Bader charges", "method": {"name": "r²SCAN+rVV10, with Bader's analysis of the density", "program": "our DFT code", "known_error": "In our tests on over 100 crystals, our DFT code's and VASP's mean charges of an element differed by 0.01 e in the median, and by about 0.3 e at most, in perchlorates, where our DFT code's match a calculation with all the electrons."}, "notes": ["A Bader charge is not an oxidation state: in a salt it's usually smaller, and in an alloy it also counts how the atoms share the space.", "Our own script averages the atoms' charges, and gives any maximum of the density on a bond between two like atoms of a non-metal or metalloid to those atoms.", "The values leave out spin–orbit coupling.", "The remaining notes are on the crystal's structure and ground state.", "Without spin–orbit coupling, a narrow gap in r²SCAN+rVV10 of a compound of Sb, Te, Hg or Tl can be too wide as well as too narrow."], "values": {"mean_charges_e": {"Ba": 1.36, "Sb": -1.84, "As": -1.88, "Br": -0.87}, "mean_basin_volumes_Å3": {"Ba": 31.0, "Sb": 58.0, "As": 48.5, "Br": 45.0}}, "structure": {"cell": {"a": 8.526, "b": 14.767, "c": 8.222, "beta": 110.25}, "sites": [["Ba", "4i", 0.245, 0, 0.7716], ["Ba", "8j", 0.2377, 0.1607, 0.2308], ["Sb", "4g", 0, 0.3331, 0], ["As", "2a", 0, 0, 0], ["Br", "2d", 0, 0.5, 0.5], ["Br", "4h", 0, 0.1668, 0.5]], "relaxed_in": "r²SCAN+rVV10", "starting_structure": "a calculated one from the Alexandria database"}, "ground_state": {"method": "r²SCAN+rVV10", "program": "our DFT code", "energy_above_hull_meV_per_atom": 23, "magnetic_order": "none"}, "run_times": {"this_property": ["Our DFT code, r²SCAN+rVV10 single point with Bader charges (12 atoms, 100 k-points): 25 s on 16 vCPUs (Intel Xeon)."]}}